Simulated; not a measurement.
{"formula": "Sr3LaAl3TaO12", "space_group": "Amm2", "property": "magnetic ground state among collinear orders", "method": {"name": "r²SCAN", "program": "dft", "known_error": "On oxides and halides that come out as metals without a U in our tests, it told rightly whether a magnet has a net moment or is an antiferromagnet in 25 of 44, and gave moments to 32 of 38 that have no magnetic order. Its competing phases and elements may have used any of our builds. Put on one zero, their energies agreed within 0.13 meV per atom in nine of ten, but about one magnetic run in fifty ended in another state."}, "notes": ["The moments are spins alone, and a site's is that within a sphere whose radius is about 0.4 of its atom's shortest bond.", "A label such as O1 counts that element's sites, in the structure's order.", "The values with spin–orbit coupling rest on a further run, with no atom moved and the spins started along c. All the others leave it out.", "Without a U, r²SCAN can turn an insulating oxide or halide with moments into a metal.", "r²SCAN can give a metal moments that are too large, or that the real one lacks, and can choose the wrong order."], "caution": "Some of these results are doubtful; see the notes after them.", "values": {"magnetic_order": "ferromagnetic", "kind_of_order_is_decided_in_this_method": false, "net_moment_μB_per_formula_unit": 0.99, "magnetisation_T": 0.05, "site_moments_μB": {"O1": 0.1, "O3": 0.13, "O4": 0.11, "O6": 0.14}, "spin_polarisation_at_fermi_level_percent": -79, "with_spin_orbit": {"net_spin_moment_μB_per_formula_unit": 0.98}, "without_it_on_the_same_k_points": {"net_spin_moment_μB_per_formula_unit": 0.98}, "list_of_orders": [{"order": "parallel spins", "energy_meV_per_magnetic_atom": 0}, {"order": "no moments", "energy_meV_per_magnetic_atom": 1.5}]}, "structure": {"cell": {"a": 3.886, "b": 10.851, "c": 10.89}, "sites": [["Sr", "2a", 0, 0, 0], ["Sr", "4d", 0, 0.2394, 0.2357], ["La", "2a", 0, 0, 0.4726], ["Al", "2b", 0.5, 0, 0.234], ["Al", "4e", 0.5, 0.2496, 0.9874], ["Ta", "2b", 0.5, 0, 0.7397], ["O", "2a", 0, 0, 0.2405], ["O", "2a", 0, 0, 0.7337], ["O", "4d", 0, 0.2445, 0.4859], ["O", "4e", 0.5, 0.1212, 0.3645], ["O", "4e", 0.5, 0.1243, 0.6076], ["O", "4e", 0.5, 0.1258, 0.1119], ["O", "4e", 0.5, 0.1282, 0.8633]], "relaxed_in": "r²SCAN", "starting_structure": "a calculated one from the Materials Project"}, "ground_state": {"method": "r²SCAN", "program": "dft", "energy_above_hull_meV_per_atom": 55}, "notes_on_the_results": {"notes": ["By their coarse meshes of k-points, the list's energies can be several meV off.", "The polarisation is averaged over about 0.1 eV, and is negative since it favours the minority spin.", "Another structure of this formula, one from the Materials Project in space group Cmmm, lies 14 meV per atom below the crystal.", "The magnetic order is undecided, since the lowest states are too close to rank with confidence. One of them has no moments, and the values are for another.", "No state is clearly lower than this one, of those found from six collinear starts. The list's distances and energies, per magnetic atom, are from rougher runs with fewer k-points, on the structure relaxed from parallel spins. With the two compared states relaxed and with the full k-points, the best other state lies 1.6 meV per magnetic atom higher. One rougher run, whose opposed spins are slight within the atomic spheres, ended 0.7 meV per magnetic atom above parallel spins, and isn't counted among the other states. The atoms that count as magnetic here are 7/12 of the O.", "The ground state's Fermi level lies about 0.4 eV below a gap of about 3.2 eV, with 1 hole between them for every 20 atoms. A functional without exact exchange, or a high symmetry, can spread out a carrier that the real crystal traps. The majority spin has a gap of 3.64 eV, with the Fermi level within 0.05 eV of its lower edge."]}}